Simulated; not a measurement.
{"formula": "NaSr2UF8", "space_group": "I4/mmm", "property": "magnetic ground state among collinear orders", "method": {"name": "r²SCAN+U (U = 1 eV on uranium)", "program": "dft", "known_error": "On oxides and halides of Ce and uranium we have tested it on only two measured magnets, which are too few to give its error."}, "notes": ["The moments are spins alone, and a site's is that within a sphere whose radius is about 0.4 of its atom's shortest bond.", "The values with spin–orbit coupling rest on a further run, with no atom moved and the spins started along c. All the others leave it out. A small change in an actinide's spin doesn't show that the coupling matters little.", "The moments on uranium are the spins alone, without the orbital moment, which opposes the spin and is usually as large or larger. The real moments on uranium, and their order, may be quite different, or they may vanish.", "In our tests on UO₂, CeO₂ and CeF₃, the gap in r²SCAN+U was about 1 to 3 eV too narrow (against the measured gaps in Chen and Kaltsoyannis, J. Phys. Chem. C 126, 11426, 2022; Lukens et al., Chemical Science, 2023; and Itoh et al., Journal of Luminescence, 2009).", "With spin–orbit coupling a gap in r²SCAN+U is usually too narrow, so it needn't be nearer the real one than the gap without."], "caution": "Some of these results are doubtful; see the notes after them.", "values": {"magnetic_order": "ferromagnetic", "kind_of_order_is_decided_in_this_method": false, "net_moment_μB_per_formula_unit": 3.0, "magnetisation_T": 0.19, "site_moments_μB": {"U": 2.57}, "with_spin_orbit": {"sizes_of_spin_moments_μB": {"U": 2.47}, "net_spin_moment_μB_per_formula_unit": 2.91}, "without_it_on_the_same_k_points": {"sizes_of_spin_moments_μB": {"U": 2.57}, "net_spin_moment_μB_per_formula_unit": 3.0}, "list_of_orders": [{"order": "spins opposed in all of the U–U pairs at 5.73 Å and half at 7.02 Å", "energy_meV_per_magnetic_atom": -0.3}, {"order": "spins opposed in none of the U–U pairs at 5.73 Å and all at 7.02 Å", "energy_meV_per_magnetic_atom": -0.2}, {"order": "parallel spins", "energy_meV_per_magnetic_atom": 0}, {"order": "spins opposed in half of the U–U pairs at 5.73 Å and half at 7.02 Å", "energy_meV_per_magnetic_atom": 0.0}]}, "structure": {"cell": {"a": 5.731, "c": 11.461}, "sites": [["Na", "2a", 0, 0, 0], ["Sr", "4d", 0, 0.5, 0.25], ["U", "2b", 0, 0, 0.5], ["F", "16m", 0.244, 0.244, 0.3767]], "relaxed_in": "r²SCAN+U (U = 1 eV on uranium)", "starting_structure": "a calculated one, made by putting other elements into a structure from the Materials Project or the Crystallography Open Database and relaxing it with the learned potential PET-OMat"}, "ground_state": {"method": "r²SCAN+U", "program": "dft", "energy_above_hull_meV_per_atom": 17}, "notes_on_the_results": {"notes": ["By their coarse meshes of k-points, the list's energies can be several meV off.", "The lowest orders that were compared lie within 1 meV per magnetic atom of each other, so in this method the crystal would order only below about 10 K, if at all, unless other pairs of spins couple more strongly.", "The magnetic order is undecided, since the lowest states are too close to rank with confidence. One of them has opposed spins and no net moment, and the values are for another.", "No state is clearly lower than this one, of those found from five collinear starts. The list's distances and energies, per U, are from rougher runs with fewer k-points, on the structure relaxed from parallel spins. With the full k-points, and relaxed only where that promised a gain, the best other state lies 0.1 meV per U lower. That is so slight that parallel spins are shown by convention. The gap depends on the order: in r²SCAN+U and on the same k-points, another state, with opposed spins and no net moment, has a gap that is 0.06 eV wider. The list leaves out the state without moments, which lies at +2973.", "The electrons with a U may settle in several states, and this is the lowest that a search found in this cell."]}}